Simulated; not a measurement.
{"fragment": "SiH4", "formula": "SiH4", "covered_by": "CH2CHCH2*, 7 in the cell, or 6.3 a nm²", "face": "CoSi₂(111)", "about": "Part of a network of reactions for the thermal atomic layer deposition of CoSi2 on itself. The slab was cut from the crystal at rev-vdW-DF2's lattice (a = 5.349 Å), and is 10.7 Å thick, with its lowest 50% of atoms held and Si outermost. In rev-vdW-DF2 it had the lowest surface energy of 18 endings of 9 low-index faces that aren't polar, each in its smallest cell, at chemical potentials midway between those of the film's equilibria with its two neighbouring solids. In rev-vdW-DF2's tests of this slab with Cl, CO and an adatom, a finer k-mesh than the energies' moved an energy of adsorption by up to 0.02 eV (1.6%), a wider cell (where the site was the same) by 0.01 eV (1.2%), and more held layers by 0.09 eV (7.5%), where the percentages are of those energies' mean size.", "method": "Plane-wave PAW DFT in our DFT code. rev-vdW-DF2 made the structures and vibrations, from starts that learned potentials proposed, and r²SCAN+rVV10, optB88-vdW and RPBE are single points on those structures. optB88-vdW is close kin to rev-vdW-DF2, so their agreement shows little. RPBE has no dispersion, so it binds large fragments too weakly, to the slab and to each other. A star marks what is adsorbed. Energies are electronic, with no zero-point energy unless they say so. PET-MAD ran with D3 dispersion. The slab is Co36Si72, with its lowest 54 atoms held, in a cell of 1.12 nm² by 30 Å, with a dipole correction. Its k-mesh is 2×2 shifted for structures and 3×3 shifted for energies, which are extrapolated from a Gaussian smearing of 0.2 eV. Each energy had a search for lower electronic states. rev-vdW-DF2's also tested for a magnet, and the other methods have spin only where it found one. In a bond or a structure the slab's atoms are marked (s) and the layer's (l), and z is from the slab's highest atom under the layer alone. Atoms count as bonded within 1.22 times the sum of their covalent radii plus 0.1 Å, and hollows of different stacking aren't told apart. Wavenumbers are with the slab held still, so by the reduced mass the stretch of a bond to one of its atoms is too low, by up to about half where that atom is much the lighter. The layer is held still too, so the stretch of a heavy atom's bond to one of its light atoms can be several times too low. The layer's copies are spectators, and whatever the equation names is added to them. Every structure has that same count, which stay whole on the slab but are arranged anew, and its energy is taken against the layer alone, as its own search arranged it, which needn't be the lowest way. What is added can squeeze the spectators into the rest of a small cell, which can cost more than on a wide face at this coverage. Only a metal atom that is added, bare or in a complex, may bond to spectators, and not if one of its ligands is their like. Any other bond to one counts as another species, and so as another step. Whether such a layer would form, or last at a process's temperature, isn't tested here.", "the_layer_alone_in_rev-vdW-DF2": {"copies_by_their_bonds": {"C to 1 Si": 5, "C to 1 Co; C to 1 Si (×2)": 2}, "it_rebuilds_the_face": "It moves atoms of the slab by up to about 0.9 Å."}, "known_errors": ["Against 9 binding energies of H, O and small molecules on Ru, Rh and Ir, derived from measurements, the mean absolute error was 0.33 eV (29% of the mean size) in rev-vdW-DF2, 0.49 (43%) in r²SCAN+rVV10, 0.33 (29%) in optB88-vdW and 0.29 (25%) in RPBE. In rev-vdW-DF2, all of them were too strong. RPBE's error is mostly that of NH₃ and two alkanes, which it binds too weakly or not at all. In rev-vdW-DF2, 7 differences between them of over 0.2 eV (0.61 on average) were 25% off, and 100% had the right sign. So rev-vdW-DF2 missed our pass mark (0.2 eV and 25%, with differences under 50% off and 85% right in sign). Trends between faces are barely tested. No measured case had a halogen, a precursor or a large ligand, or was on Mo or a compound.", "That check is of clean faces. Among spectators only two values were checked, water's binding among O on Ru and CO's barrier to burning among O on Rh (with 0.44 of a layer, against the measured 0.5), and the mean absolute error was 0.18 eV (20% of the mean size) in rev-vdW-DF2, 0.33 (37%) in r²SCAN+rVV10, 0.18 (21%) in optB88-vdW and 0.27 (30%) in RPBE. These are too few for a pass.", "A lower arrangement may exist. A fragment that is no step's reactant has seldom had such a start.", "Of 161 random states and tops on covered faces, a search twice as long from another seed found one lower by over 0.1 eV for 29 (18%), by 1.12 eV at most, and only a higher one for 25. It found one for 1 of the 2 that had none.", "In 14 random cases with no spin in the narrower cells, VASP's r²SCAN+rVV10 gave the saddles' heights over their two ends within 0.008 eV of this program's on average (1.0% of their mean size), and 0.04 eV at worst."], "search": "The learned potential PET-MAD relaxed 112 starts, and then 64 changes to the lowest. The starts brought the free molecule down onto the layer or into a hole in it, or took its poses from the clean face, so a lower form may lie behind a barrier. Some were set aside, as two spectators came within bonding distance (15 starts); a spectator broke up (3 starts); a spectator rose out of contact with the slab (2 starts); one of the slab's atoms left its site (1 start). Another learned potential relaxed the lowest again. DFT relaxed 4 of the proposed structures.", "reaction": "SiH4(g) → SiH4*", "its_energy_eV": {"covered": {"rev-vdW-DF2": -0.27, "r²SCAN+rVV10": -0.26, "optB88-vdW": -0.36, "RPBE": 0.11, "range": "0.47 eV, 188% of their mean size (0.10 eV without RPBE)", "signs": "differ, but only by RPBE's"}, "clean": {"rev-vdW-DF2": -0.21, "r²SCAN+rVV10": -0.21, "optB88-vdW": -0.26, "RPBE": 0.09}}, "rise_from_the_clean_face_eV": {"rev-vdW-DF2": -0.06, "r²SCAN+rVV10": -0.06, "optB88-vdW": -0.1, "RPBE": 0.02, "range": "0.12 eV, of values near zero (0.04 eV without RPBE)", "signs": "too near zero to tell"}, "in_rev-vdW-DF2": {"bonded": "it lies clear of the slab", "bonded_on_the_clean_face": "no bond to the slab", "bonds_to_the_slab_Å": "none, and the nearest contact is 4.72 Å", "own_bonds_Å": {"Si1–H2": 1.49, "Si1–H3": 1.49, "Si1–H4": 1.49, "Si1–H5": 1.49}, "bader_charge_e": 0.0, "bader_charges_e": {"Si1": 2.62, "H2": -0.66, "H3": -0.65, "H4": -0.65, "H5": -0.65}, "work_function_eV": {"the_layer_alone": 4.17, "with_it": 4.2}, "wavenumbers_cm-1": "42 46 65 78 130 152 868 881 882 941 945 2161 2175 2183 2187", "to_the_nearest_spectators_Å": ["H5–H(l) 2.36", "H4–H(l) 2.41", "Si1–H(l) 3.30"], "structure_Å": "Si1 0.00 0.00 5.48; H2 -1.25 -0.26 6.25; H3 1.18 -0.38 6.31; H4 0.06 1.45 5.14; H5 -0.03 -0.81 4.23; H(l) 0.91 -1.52 2.19; H(l) 0.60 2.86 3.26; H(l) -1.22 0.85 2.53"}, "notes_on_the_results": {"doubts": ["SiH4*, with the layer, moves an atom of the slab by about 0.93 Å, so it doesn't simply lie on the face as that was cut."]}, "run_times": ["a search for a fragment's layers with the learned potential PET-MAD (196 atoms): 9,457 s on 16 vCPUs (AMD EPYC).", "anneals by molecular dynamics, and relaxations with a learned potential, and not DFT (164 atoms): 122 s on one shared H100.", "relaxations with a learned potential, and not DFT, 2 runs (164 to 169 atoms): 2 s each on one shared H100.", "rev-vdW-DF2 relaxation of a slab in our DFT code, 8 runs (164 to 169 atoms): 166 to 646 s each on 16 vCPUs (AMD EPYC, Intel Xeon).", "rev-vdW-DF2 single point on a slab in our DFT code, with a search for lower electronic states, 3 runs (164 to 169 atoms): 62 to 554 s each on 16 vCPUs (AMD EPYC, Intel Xeon).", "a search for a fragment's poses with the learned potential PET-MAD (113 atoms): 238 s on 16 vCPUs (AMD EPYC).", "a search for a fragment's poses among spectators with the learned potential PET-MAD (169 atoms): 1,807 s on 16 vCPUs (Intel Xeon).", "r²SCAN+rVV10 single point on a slab in our DFT code, with a search for lower electronic states, 2 runs (164 to 169 atoms): 275 to 289 s each on 16 vCPUs (AMD EPYC).", "optB88-vdW single point on a slab in our DFT code, with a search for lower electronic states, 2 runs (164 to 169 atoms): 96 to 184 s each on 16 vCPUs (AMD EPYC, Intel Xeon).", "RPBE single point on a slab in our DFT code, with a search for lower electronic states, 2 runs (164 to 169 atoms): 72 to 135 s each on 16 vCPUs (AMD EPYC, Intel Xeon).", "rev-vdW-DF2 force constants of an adsorbate by finite differences in our DFT code (169 atoms): 1,012 s on 16 vCPUs (Intel Xeon)."]}